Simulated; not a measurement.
{"formula": "Sr(NO3)2", "space_group": "Pa-3", "property": "the elastic constants, and the bulk, shear and Young's moduli", "method": {"name": "small strains, starting from the crystal as relaxed in optB88-vdW", "program": "VASP 6.6.1", "run_in": "optB88-vdW", "as_run": ["VASP strained the relaxed crystal, in optB88-vdW."], "in_general": "The cell is strained slightly along each independent direction, its atoms are relaxed, and the elastic constants are read from the stresses, in the ground state's own method and magnetic order. The moduli are Hill's means for a dense polycrystal at 0 K. They say how a perfect crystal gives at first, and nothing of when it yields or breaks. Our DFT code, VASP or ABINIT gives the forces and stresses, and our own scripts fit the constants to them. Outside our DFT code they also relax the atoms, and they correct VASP's stress for its cutoff."}, "notes": ["VASP strained the relaxed crystal, in optB88-vdW."], "structure": {"cell": {"a": 7.761}, "sites": [["Sr", "4a", 0, 0, 0], ["N", "8c", 0.3444, 0.3444, 0.3444], ["O", "24d", 0.0227, 0.727, 0.7825]], "relaxed_in": "optB88-vdW", "starting_structure": "a measured one from the Crystallography Open Database"}, "values": {"bulk_modulus_in_GPa": 38, "shear_modulus_in_GPa": 14, "Young's_modulus_in_GPa": 37}, "notes_on_the_results": {"notes": ["Elastic constants in GPa (atoms relaxed under strains of about 1%): C₁₁ = 48.3, C₁₂ = 32.2, C₄₄ = 19.7.", "A polycrystal, by Hill's mean: bulk modulus 37.5 GPa, shear modulus 13.8 GPa, Young's modulus 36.9 GPa, Poisson's ratio 0.34."]}, "run_times": {"this_calculation": ["The learned potential PET-OMat, finite-difference Hessian to precondition DFT's relaxation, 3 runs (36 atoms): 13 to 17 s each on 4 vCPUs (AMD EPYC), summing to 45 s.", "VASP, optB88-vdW relaxation in a fixed cell for the elastic constants, 3 runs (36 atoms, 54 k-points): from 3.4 min (2 steps) to 14 min (5 steps) on 32 vCPUs, summing to 27 min.", "Together these used 14 vCPU-hours."]}}